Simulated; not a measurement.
{"step": "CH3CH2CH2CH2* → CH3CH2CH2CH* + H*", "face": "Mo(110)", "about": "Part of a network of reactions for the thermal atomic layer deposition of Mo on itself. The slab was cut from the crystal at rev-vdW-DF2's lattice (a = 3.149 Å), and is 6.7 Å thick, with its lowest 50% of atoms held. In rev-vdW-DF2's tests of this slab with Cl, CO and an adatom, a finer k-mesh than the energies' moved an energy of adsorption by up to 0.03 eV (1.5%), a wider cell (where the site was the same) by 0.02 eV (0.8%), and more held layers by 0.02 eV (0.9%), where the percentages are of those energies' mean size. ", "method": "Plane-wave PAW DFT in our DFT code. rev-vdW-DF2 made the structures and vibrations, from starts that learned potentials proposed, and r²SCAN+rVV10, optB88-vdW and RPBE are single points on those structures. optB88-vdW is close kin to rev-vdW-DF2, so their agreement shows little, and RPBE has no dispersion, so it binds large fragments too weakly. A star marks what is adsorbed. Each fragment is alone in its cell on a clean face, where a film that grows is crowded and rough. Energies are electronic, with no zero-point energy unless they say so. The slab is Mo64, with its lowest 32 atoms held, in a cell of 1.12 nm² by 25 Å, with a dipole correction. Its k-mesh is 2×2 shifted for structures and 3×3 for energies, which are extrapolated from a Gaussian smearing of 0.2 eV. Each energy had a search for lower electronic states. rev-vdW-DF2's also tested for a magnet, and the other methods have spin only where it found one. Wavenumbers are with the slab held still, so by the reduced mass the stretch of a bond to one of its atoms is too low, by up to about half where that atom is much the lighter. Reactants and products are each at their lowest found, and apart, from runs that aren't among those timed here. Atoms count as bonded within 1.22 times the sum of their covalent radii plus 0.1 Å, and hollows of different stacking aren't told apart.", "search": "The learned potential PET-MAD began 18 scans and 40 guesses with the bonds half made, and refined the lowest, which it also tried at 24 other places. Another learned potential climbed from 32 copies of the lowest tops. DFT tried 4 of the lowest paths, and a lower one may exist. Moves between sites and conformers are taken to be faster than the step. One calculator jumped between all these structures, which is the likely cause of any warning on its trajectory's energy.", "known_errors": ["Against 15 barriers of small molecules on Ru, Rh, Ir and NiAl, derived from measurements (three are those of functionals that match molecular beams, one of them RPBE), the mean absolute error was 0.41 eV (46% of the mean size) in rev-vdW-DF2, 0.50 (55%) in r²SCAN+rVV10, 0.35 (39%) in optB88-vdW and 0.16 (18%) in RPBE. On average rev-vdW-DF2 put the 7 from the gas 0.56 eV (77%) too low, the 5 splittings on the surface 0.29 eV (31%) too low and the 3 recombinations 0.28 eV (22%) too high. In rev-vdW-DF2, 29 differences between them of over 0.2 eV (0.87 on average) were 58% off, and 86% had the right sign. So rev-vdW-DF2 missed our pass mark (0.2 eV and 25%, with differences under 50% off and 85% right in sign). RPBE met it. Trends between faces are barely tested. No measured case had a halogen, a precursor or a large ligand, or was on Mo or a silicide.", "A random 162 steps were searched again on PET-MAD alone, about three times as hard and from another seed. In rev-vdW-DF2 its top was over 0.1 eV lower (about 14% of a typical barrier) in 24, and that much higher in 11. Only 10 of the lower ones were converged saddles that lead to the products, and those were at most 0.5 eV lower.", "As a test of the program alone, VASP made r²SCAN+rVV10 single points on the same structures for 1099 steps of smaller fragments without spin. Its barriers differed from our DFT code's by a mean 0.004 eV (0.6% of their mean size), and by at most 0.03."], "outcome": "The top is a saddle that was converged on DFT's forces, with a negative curvature along its mode. DFT relaxations from its two sides gave the structures before and after it. Those could stop at 0.05 eV/Å, so either may be a shelf and no true minimum.", "top_above_the_reactants_eV": {"rev-vdW-DF2": 0.61, "r²SCAN+rVV10": 0.65, "optB88-vdW": 0.65, "RPBE": 0.63, "range": "0.04 eV, 6% of their mean size (0.04 eV without RPBE)"}, "reaction_energy_eV": {"rev-vdW-DF2": -0.4, "r²SCAN+rVV10": -0.45, "optB88-vdW": -0.37, "RPBE": -0.28, "range": "0.17 eV, 45% of their mean size (0.08 eV without RPBE)", "signs": "agree"}, "rates": {"about": "By transition-state theory, at kT/h over the highest in free energy of the top and the two sides, with no tunnelling, diffusion or count of equivalent paths. Where two fragments meet, a constant is per site, and is to be multiplied by both coverages. The adsorbate's atoms vibrate harmonically on a rigid slab, with imaginary modes and those under 50 cm⁻¹ raised to that, which understates the entropy of what is loosely bound.", "°C": [200, 300, 400], "forward": {"rev-vdW-DF2_zero_point_change_to_the_top_eV": -0.17, "rev-vdW-DF2_prefactor_over_the_top_at_300_°C_per_s": "1.2e+13", "log10_rate_constant_per_s": {"rev-vdW-DF2": [8.3, 9.2, 9.8], "r²SCAN+rVV10": [7.8, 8.8, 9.5], "optB88-vdW": [7.9, 8.8, 9.5], "RPBE": [8.0, 9.0, 9.7], "range": [0.5, 0.4, 0.3], "range_without_RPBE": [0.5, 0.4, 0.3]}}, "backward": {"rev-vdW-DF2_zero_point_change_to_the_top_eV": -0.01, "rev-vdW-DF2_prefactor_over_the_top_at_300_°C_per_s": "3.2e+13", "log10_rate_constant_per_s": {"rev-vdW-DF2": [2.7, 4.7, 6.0], "r²SCAN+rVV10": [1.8, 3.9, 5.4], "optB88-vdW": [2.7, 4.6, 6.0], "RPBE": [3.8, 5.5, 6.8], "range": [2.0, 1.6, 1.4], "range_without_RPBE": [0.9, 0.8, 0.6]}}}, "in_rev-vdW-DF2": {"apart": {"CH3CH2CH2CH2*": "C to 3 Mo; H to 1 Mo (×2); C to 1 Mo", "CH3CH2CH2CH*": "C to 3 Mo; H to 1 Mo (×2); C to 1 Mo", "H*": "H to 3 Mo"}, "along_the_path": {"before": {"eV_against_the_top_on_the_structures_mesh": -0.59, "parting_C1–H3_Å": 1.14, "bonded": "C to 3 Mo; H to 1 Mo (×3); C to 1 Mo"}, "top": {"eV_against_the_top_on_the_structures_mesh": 0.0, "parting_C1–H3_Å": 1.63, "bonded": "C to 3 Mo; H to 1 Mo (×3); C to 1 Mo"}, "after": {"eV_against_the_top_on_the_structures_mesh": -0.85, "parting_C1–H3_Å": 2.81, "bonded": "C to 3 Mo; H to 1 Mo (×2); H to 3 Mo; C to 1 Mo"}}, "at_the_top": {"bonds_to_the_slab_Å": {"C1–Mo(s)": [2.19, 2.27, 2.34], "H2–Mo(s)": [2.12], "H3–Mo(s)": [1.82], "C4–Mo(s)": [2.54], "H6–Mo(s)": [2.03]}, "own_bonds_Å": {"C1–C4": 1.51, "C4–H6": 1.18, "C4–C7": 1.53, "C7–C10": 1.52}, "bader_charge_e": -0.77, "bader_charges_e": {"C1": -0.58, "C4": -0.0, "C7": 0.06, "C10": 0.03}, "work_function_eV": {"clean": 4.84, "with_it": 4.23}, "d_band_centre_of_the_bonded_atoms_when_clean_eV": -0.21, "largest_move_of_a_slab_atom_Å": 0.1, "wavenumbers_cm-1": "1059i 33 61 107 159 208 225 281 324 392 476 525 692 804 855 906 993 1041 1044 1069 1157 1225 1240 1260 1301 1365 1414 1443 1445 1500 1574 2113 2529 2860 2921 2938 2948 2987 3016", "structure_Å": "C1 0.00 0.00 1.59; H2 -0.08 1.07 1.98; H3 -1.62 -0.07 1.67; C4 0.78 -0.83 2.58; H5 1.39 -0.19 3.24; H6 1.60 -1.48 2.03; C7 -0.01 -1.87 3.39; H8 -0.66 -2.43 2.69; H9 -0.68 -1.33 4.08; C10 0.90 -2.84 4.14; H11 1.57 -2.30 4.84; H12 1.53 -3.41 3.44; H13 0.31 -3.56 4.72; Mo(s) -1.41 -0.88 0.06; Mo(s) 1.32 -0.91 0.10; Mo(s) 0.39 1.68 0.01"}}, "run_times": ["a search for a fragment's poses with the learned potential PET-MAD (77 atoms): 274 s on 16 vCPUs (AMD EPYC).", "a search for a step's saddles with the learned potential PET-MAD (77 atoms): 842 s on 16 vCPUs (AMD EPYC).", "rev-vdW-DF2 search for a saddle and its ends in our DFT code, with the learned potential PET-MAD choosing the steps, 2 runs (77 atoms): 392 to 601 s each on 16 vCPUs (AMD EPYC).", "rev-vdW-DF2 relaxation of a slab in our DFT code (64 atoms): 29 s on 16 vCPUs (AMD EPYC).", "rev-vdW-DF2 single point on a slab in our DFT code, with a search for lower electronic states, 3 runs (64 to 77 atoms): 20 to 281 s each on 16 vCPUs (AMD EPYC).", "r²SCAN+rVV10 single point on a slab in our DFT code, with a search for lower electronic states, 2 runs (64 to 77 atoms): 148 to 166 s each on 16 vCPUs (AMD EPYC).", "optB88-vdW single point on a slab in our DFT code, with a search for lower electronic states, 2 runs (64 to 77 atoms): 41 to 57 s each on 16 vCPUs (AMD EPYC).", "RPBE single point on a slab in our DFT code, with a search for lower electronic states, 2 runs (64 to 77 atoms): 41 to 45 s each on 16 vCPUs (AMD EPYC).", "searches for saddles and their ends with a learned potential, and not DFT (77 atoms): 13 s on one shared H100.", "rev-vdW-DF2 force constants of an adsorbate by finite differences in our DFT code, 3 runs (77 atoms): 429 to 633 s each on 16 vCPUs (AMD EPYC)."]}